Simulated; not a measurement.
{"property": "core-level binding energies and their shifts (XPS)", "surface": "amorphous Al₂O₃ with 7.2 F per nm²", "species": "Hhfac (hexafluoroacetylacetone (enol)), adsorbed whole. 1 of its O is bonded to 1 Al of the surface. It donates 1 hydrogen bond.", "structure_from": "r²SCAN+rVV10 in our DFT code relaxed it, after a search with a learned potential. It's the lowest structure found in which the adsorbate stays whole, and its reactions, which may lead lower, weren't searched for. In that functional it lies at -1.51 eV from the clean slab and the free adsorbate.", "slab": "The slab was cut from a glass that the learned potential PET-MAD-S 1.6 quenched from the melt, and that r²SCAN+rVV10 relaxed to zero stress. Its lower part is held, and carries three split water molecules. That potential placed the water, and annealed the slab, and r²SCAN+rVV10 then chose among several forms. The top's F atoms took the places of the hydroxyls from four split water molecules. Here its cell has 36 Al, 55 O, 14 F, 8 H and 5 C in all, on 1.11 nm², which makes 0.90 of the added species per nm². This is one patch of 1.1 nm² of one glass, whose sites differ from each other and from other patches'. The clean face is metastable, as a rearranged form of a slab of 103 atoms lies about 1.2 eV lower in r²SCAN+rVV10.", "definition": "A binding energy is the energy that takes one electron out of that atom's core shell, with the other electrons relaxed and the nuclei held, as in the main line of an X-ray photoelectron spectrum (XPS). It counts from the clean face's vacuum level, with the substrate's own lines held where they are on the clean face, as spectra are aligned in practice. A measured spectrum counts from the sample's Fermi level, and so lies several eV lower, so it's the distances between the lines here, the substrate's included, that compare with one. A shift is this line less the other, so that a positive one is a higher binding energy. Its initial-state part is the change in the depth of the shell's Kohn–Sham level without a hole, and its final-state part is the rest, which is negative where the hole is better screened. Satellites, multiplets and vibrations are left out.", "method": "Plane-wave PAW DFT in VASP 6.6.1, in r²SCAN, HSE06 and PBEsol, all on that one structure, with a cutoff of 450 eV, real-space projectors, Gaussian smearing of 0.05 eV, the Γ point, and the Coulomb kernel cut off across the vacuum. The PAW files are Al_GW, O, F, H and C. Each energy is the difference of two self-consistent total energies, with and without the hole (ΔSCF). The hole is spherical and has no spin, and the rest of the core is frozen. The runs have no spin. The electron leaves the slab. Our own classical correction turns the thin slab, with a hole in every cell, into a thick solid with one hole. It treats the hole as a charge in a layered dielectric (after Komsa and Pasquarello, Phys. Rev. Lett. 110, 095505, 2013), whose permittivity is the slab's own answer to a field in r²SCAN. With a hole the bands' fillings are held, with few or no empty bands, so VASP's warnings of too few bands and of their order are expected. The energy is minimised until a step gains under 3 meV, or for at most 16 steps (twice, if those still gain over 30), in PBEsol from the ground state's orbitals, and then in each other functional from the last one's. That aims at the state which grows out of the ground state, though where the hole pulls an empty level down, electrons can drift into it. Charges are Bader's, from critic2, and count the hole's own. They're only a rough guide to a shift, since a hole makes its atom's basin swell, and the border between two atoms of one element moves easily. So a species' gain of Bader electrons overstates what the hole draws from the slab, most of all where its atom is bonded to the surface. A bond here is a distance within about 0.4 Å of the sum of two covalent radii.", "scale": "The calculation gives only differences, so each functional is made to match one measured line of each element, which no shift depends on: O 1s at 539.9 eV in H2O gas (as given by Ozaki et al., 2016); F 1s at 694.31 eV in HF gas (as given by Beach, 1985); C 1s at 290.84 eV in CH4 gas (as given by Wang and Chong, 2025); Al 2p3/2 at 72.7 eV from the Fermi level in aluminium (as given by Preobrajenski et al., 2021), with HSE06 made to match r²SCAN on AlCl3 gas instead. ", "known_errors": "Our lab check was on OH, water and small molecules on oxides, half of them on TiO₂. r²SCAN missed 14 measured shifts between two lines of one element in one sample by 0.30 eV on average, or 11% of their mean size (HSE06 by 0.31 eV and PBEsol by 0.29 eV), and by 1.1 at most, and had the right sign in 14 of the 14 of 0.2 eV or more. It missed 4 distances between lines of unlike elements by 0.34 eV on average, or 0.16% (HSE06 by 0.26 eV and PBEsol by 0.53 eV), and by 0.5 at most. That met our own marks. It had no case like this one, with such a species on this sort of substrate, so these values' errors may be larger. The scale of Al is set in a metallic crystal, and carries over to other materials less well. On such scales r²SCAN's binding energies of gases were off from measurements by -0.1 to +0.1 eV for Sn, -1.2 to -0.3 eV for Ti, -1.1 to -0.3 eV for Cr, +0.3 to +0.4 eV for Fe and +0.2 to +0.9 eV for Co (at most 0.3%), and no other element was tested. A distance between such a line and another element's has that error too, and shifts between like compounds should be surer. On the molecules by which we chose the PAW files, r²SCAN's shifts differed on average from those of all-electron PySCF, whose whole core relaxes, by 0.03 eV for O (2%; 8 molecules; 0.05 eV in the final-state part alone), 0.03 eV for F (3%; 8 molecules; 0.01 eV in the final-state part alone), 0.05 eV for C (1%; 10 molecules; 0.03 eV in the final-state part alone) and 0.15 eV for Al (6%; 6 molecules; 0.09 eV in the final-state part alone). In tests on a few insulators and semiconductors, a line moved by 0.03 eV on average and 0.16 at most with the holes twice as far apart, at the same coverage (21 holes, in PBEsol); by 0.03 eV on average and 0.10 at most with a thicker slab (9 holes, in PBEsol); by 0.01 eV on average and 0.08 at most with a finer k-mesh (15 holes, in PBEsol); by 0.03 eV on average and 0.13 at most with a cutoff of 600 eV and exact projectors (9 holes, in r²SCAN). Between our thin slabs of one compound, the distance of the substrate's own lines from each other varies by up to about 0.4 eV (0.7 in SrTiO₃). No shift of a surface species from a free molecule was checked against measurements, and such a one also has the error of the face's vacuum level. The lines are for this coverage, and include the field of the species in the other cells. In three PBEsol tests outside metals, a quarter of the coverage moved a line by 0.14 to 0.37 eV, or 14 to 27% of the species' change to the vacuum level. A line also depends on its structure: bonds 0.02 Å shorter moved one molecule's Hf 4f by 0.22 eV.", "substrate": {"about": "Its own lines are of a hole on one atom near the clean slab's middle, which is only 5 Å under its outermost atoms, moved by their initial-state shifts to the mean of that element's atoms there.", "binding_energy_eV": {"Al 2p3/2": {"r²SCAN": 81.18, "HSE06": 81.2, "PBEsol": 80.92}, "O 1s": {"r²SCAN": 537.72, "HSE06": 537.72, "PBEsol": 537.74}}, "standard_deviation_of_those_atoms'_levels_in_r²SCAN_eV": {"Al": 0.41, "O": 0.36}, "electronic_permittivity_in_the_slab's_middle_in_r²SCAN": 2.8, "change_of_the_vacuum_level_from_the_clean_face's_in_r²SCAN_eV": -0.7}, "lines": [{"line": "O 1s", "atom": "O1", "which_is": "O in Hhfac, bonded to C, and to Al of the surface", "atoms_like_it_with_itself": 1, "bond_lengths_ang": {"C": [1.26], "surface Al": [1.86]}, "height_over_the_clean_face's_outermost_heavy_atom_ang": 0.1, "binding_energy_eV": {"r²SCAN": 539.35, "HSE06": 539.36, "PBEsol": 539.29}, "shifts": [{"from": "the substrate's own line", "eV": {"r²SCAN": 1.63, "HSE06": 1.64, "PBEsol": 1.55}, "initial-state_part_in_r²SCAN_eV": 1.44, "final-state_part_in_r²SCAN_eV": 0.19}, {"from": "free Hhfac's O bonded to C", "eV": {"r²SCAN": 0.45, "HSE06": 0.45, "PBEsol": 0.35}, "initial-state_part_in_r²SCAN_eV": 1.19, "final-state_part_in_r²SCAN_eV": -0.74}], "in_r²SCAN": {"bader_charge_without_and_with_the_hole_e": [-1.3, -0.77], "species'_gain_of_bader_electrons_with_the_hole": 0.14, "correction_for_the_hole's_images_already_included_eV": 3.07}}, {"line": "F 1s", "atom": "F2", "which_is": "F in Hhfac, bonded to C", "atoms_like_it_with_itself": 6, "bond_lengths_ang": {"C": [1.33]}, "height_over_the_clean_face's_outermost_heavy_atom_ang": 2.5, "binding_energy_eV": {"r²SCAN": 694.7, "HSE06": 694.77, "PBEsol": 694.59}, "shifts": [{"from": "free Hhfac's F bonded to C (the mean of 6 such atoms, at 694.49 eV in r²SCAN, which lie from 694.41 to 694.63)", "eV": {"r²SCAN": 0.21, "HSE06": 0.24, "PBEsol": 0.14}, "initial-state_part_in_r²SCAN_eV": 0.79, "final-state_part_in_r²SCAN_eV": -0.58}], "in_r²SCAN": {"bader_charge_without_and_with_the_hole_e": [-0.66, 0.08], "species'_gain_of_bader_electrons_with_the_hole": 0.08, "range_of_the_like_atoms'_initial-state_shifts_from_this_one_eV": [-0.07, 0.14], "correction_for_the_hole's_images_already_included_eV": 3.29}}, {"line": "C 1s", "atom": "C3", "which_is": "C in Hhfac, bonded to O and 2 C", "atoms_like_it_with_itself": 2, "bond_lengths_ang": {"O": [1.26], "C": [1.39, 1.54]}, "height_over_the_clean_face's_outermost_heavy_atom_ang": 1.1, "rerun": "So r²SCAN and HSE06 were run again from r²SCAN's own ground state, which stops sooner, with less of that transfer, and those are the values here. Where a transfer is real, the first value may be the better one. PBEsol's correction for the images takes the new dipole too. At first r²SCAN gave 294.13 eV.", "doubt": "Its energy was slow to settle, probably as electrons drifted into a level that the hole pulls down. So every functional's value may include some or all of that transfer, and a measured line may be split, or lie higher. ", "binding_energy_eV": {"r²SCAN": 294.5, "HSE06": 294.83, "PBEsol": 294.26}, "shifts": [{"from": "free Hhfac's C bonded to O and 2 C (the one at 294.47 eV in r²SCAN, 1.23, 1.43 and 1.54 Å from its heavy neighbours)", "eV": {"r²SCAN": 0.04, "HSE06": 0.1, "PBEsol": -0.1}, "initial-state_part_in_r²SCAN_eV": 1.29, "final-state_part_in_r²SCAN_eV": -1.25}], "in_r²SCAN": {"bader_charge_without_and_with_the_hole_e": [0.77], "species'_gain_of_bader_electrons_with_the_hole": 0.27, "range_of_the_like_atoms'_initial-state_shifts_from_this_one_eV": [0.0, 0.21], "correction_for_the_hole's_images_already_included_eV": 3.08}}, {"line": "O 1s", "atom": "O4", "which_is": "O in Hhfac, bonded to H and C", "atoms_like_it_with_itself": 1, "bond_lengths_ang": {"H": [1.01], "C": [1.28]}, "hydrogen_bonds": ["donated to O, 1.66 Å from the H"], "height_over_the_clean_face's_outermost_heavy_atom_ang": -0.1, "binding_energy_eV": {"r²SCAN": 540.57, "HSE06": 540.6, "PBEsol": 540.44}, "shifts": [{"from": "the substrate's own line", "eV": {"r²SCAN": 2.86, "HSE06": 2.88, "PBEsol": 2.7}, "initial-state_part_in_r²SCAN_eV": 2.51, "final-state_part_in_r²SCAN_eV": 0.35}, {"from": "free Hhfac's O bonded to H and C", "eV": {"r²SCAN": 0.14, "HSE06": 0.19, "PBEsol": 0.05}, "initial-state_part_in_r²SCAN_eV": 1.25, "final-state_part_in_r²SCAN_eV": -1.11}], "in_r²SCAN": {"bader_charge_without_and_with_the_hole_e": [-1.2, -0.74], "species'_gain_of_bader_electrons_with_the_hole": 0.13, "correction_for_the_hole's_images_already_included_eV": 3.06}}, {"line": "C 1s", "atom": "C5", "which_is": "C in Hhfac, bonded to 3 F and C", "atoms_like_it_with_itself": 2, "bond_lengths_ang": {"F": [1.33, 1.34, 1.34], "C": [1.54]}, "height_over_the_clean_face's_outermost_heavy_atom_ang": 2.0, "binding_energy_eV": {"r²SCAN": 299.01, "HSE06": 299.33, "PBEsol": 298.72}, "shifts": [{"from": "free Hhfac's C bonded to 3 F and C (the one at 298.76 eV in r²SCAN, 1.32, 1.34, 1.35 and 1.54 Å from its heavy neighbours)", "eV": {"HSE06": 0.29, "PBEsol": 0.17}, "initial-state_part_in_r²SCAN_eV": 1.01, "final-state_part_in_r²SCAN_eV": -0.75}], "in_r²SCAN": {"bader_charge_without_and_with_the_hole_e": [1.9, 0.92], "species'_gain_of_bader_electrons_with_the_hole": 0.09, "correction_for_the_hole's_images_already_included_eV": 3.24}}, {"line": "C 1s", "atom": "C6", "which_is": "C in Hhfac, bonded to H and 2 C", "atoms_like_it_with_itself": 1, "bond_lengths_ang": {"H": [1.08], "C": [1.39, 1.39]}, "height_over_the_clean_face's_outermost_heavy_atom_ang": 1.6, "doubt": "Its energy was slow to settle, probably as electrons drifted into a level that the hole pulls down. So every functional's value may include some or all of that transfer, and a measured line may be split, or lie higher. ", "binding_energy_eV": {"r²SCAN": 291.91, "HSE06": 292.01, "PBEsol": 291.84}, "shifts": [{"from": "free Hhfac's C bonded to H and 2 C", "eV": {"r²SCAN": 0.12, "HSE06": 0.17, "PBEsol": 0.04}, "initial-state_part_in_r²SCAN_eV": 1.0, "final-state_part_in_r²SCAN_eV": -0.88}], "in_r²SCAN": {"bader_charge_without_and_with_the_hole_e": [0.24, -1.2], "species'_gain_of_bader_electrons_with_the_hole": 0.15, "correction_for_the_hole's_images_already_included_eV": 3.14}}, {"line": "Al 2p3/2", "atom": "Al7", "which_is": "surface Al bonded to 4 O and F, and to O of the species", "atoms_like_it_with_itself": 1, "bond_lengths_ang": {"O": [1.82, 1.86, 2.02, 2.16], "F": [1.83], "species O": [1.86]}, "height_over_the_clean_face's_outermost_heavy_atom_ang": -1.7, "binding_energy_eV": {"r²SCAN": 81.92, "HSE06": 81.92, "PBEsol": 81.58}, "shifts": [{"from": "the substrate's own line", "eV": {"r²SCAN": 0.74, "HSE06": 0.72, "PBEsol": 0.66}, "initial-state_part_in_r²SCAN_eV": 0.65, "final-state_part_in_r²SCAN_eV": 0.09}], "in_r²SCAN": {"bader_charge_without_and_with_the_hole_e": [2.53, 3.0], "correction_for_the_hole's_images_already_included_eV": 2.83}}], "agreement_of_the_functionals": {"shifts_whose_sign_they_agree_on": 6, "shifts_whose_sign_they_disagree_on": 0, "other_shifts_within_0.1_eV_of_zero_in_one_or_more": 3, "their_mean_span": "0.13 eV, or 18% of the shifts' mean size"}, "clean_face's_top_atoms'_binding_energies_in_r²SCAN_eV": ["F bonded to 2 Al, 0.0 Å deep: 692.31", "F bonded to 2 Al, 1.3 Å deep: 693.33", "Al bonded to 2 F and 2 O, 1.0 Å deep: 81.18", "Al bonded to 2 F and 2 O, 2.4 Å deep: 81.94", "O bonded to 3 Al, 2.1 Å deep: 537.58", "O bonded to 3 Al, 2.3 Å deep: 538.76", "F bonded to Al, 0.5 Å deep: 690.53", "F bonded to Al, 1.5 Å deep: 691.86", "Al bonded to 2 F and 3 O, 1.5 Å deep: 81.08", "Al bonded to F and 4 O, 2.0 Å deep: 82.10", "Al bonded to 4 O and 2 F, 2.7 Å deep: 81.97", "Al bonded to 4 O, 2.9 Å deep: 80.53", "Al bonded to 4 O, 2.7 Å deep: 81.53"], "structure": {"about": "In Å, with z along the outward normal. The atoms with lines are numbered, and the rest of the species and the slab's nearest atoms follow.", "cell_ang": [[10.363, 0.0, 0.0], [-0.074, 10.699, 0.0], [0.0, 0.0, 25.0]], "atoms": ["O1 0.00 0.00 0.00", "F2 0.05 4.41 2.40", "C3 0.48 0.51 1.05", "O4 -1.31 2.56 -0.15", "C5 1.34 -0.45 1.89", "C6 0.27 1.80 1.51", "Al7 0.53 -0.23 -1.76", "C -0.61 2.70 0.91", "C -0.95 4.00 1.64", "F -2.01 3.76 2.43", "F -1.28 4.97 0.79", "F 0.55 -1.40 2.41", "F 2.25 -1.04 1.12", "F 1.97 0.17 2.90", "H 0.76 2.12 2.41", "H -1.02 1.87 -0.83", "O -0.69 1.27 -2.34", "O -0.95 -1.18 -2.22", "F 1.90 0.92 -1.35", "O 1.60 -1.75 -1.80", "O 1.47 0.08 -3.68", "F 1.17 -6.63 -0.44", "Al -0.07 2.66 -3.28", "Al -2.00 0.11 -2.84", "Al 2.41 -1.54 -3.50", "Al 2.82 1.12 -2.87", "F 3.81 -2.93 -0.42", "O -0.52 4.17 -2.53", "Al -0.49 -2.66 -3.02", "F -3.66 -7.20 -1.58", "F 1.19 -4.05 -0.07", "Al 2.31 -3.21 -1.06", "Al 0.79 -5.41 -1.55", "O -3.66 0.70 -2.35", "O 0.92 -2.59 -4.10", "O 3.78 -0.40 -2.74", "O -0.31 -4.14 -2.13", "O 1.71 2.69 -3.27", "F -2.86 -4.79 -2.15"]}, "run_times": ["the ground state of a slab in VASP, in PBEsol and then r²SCAN and then HSE06, with its answer to a field (118 atoms): 1,470 s on 16 vCPUs (AMD EPYC).", "a core hole of a slab in VASP, in PBEsol and then r²SCAN and then HSE06, 7 runs (118 atoms): 470 to 976 s each on 16 vCPUs (AMD EPYC, Intel Xeon).", "a core hole of a slab in VASP, in r²SCAN and then HSE06 (118 atoms): 1,132 s on 16 vCPUs (AMD EPYC)."]}